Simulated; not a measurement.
{"formula": "BaZnP2O7", "space_group": "P-1", "property": "the electronic and static permittivities, Born charges and optical vibrations at Γ", "method": {"name": "the dielectric response, starting from the crystal as relaxed in revPBE+D3", "program": "our DFT code", "run_in": "revPBE+D3", "as_run": ["Our DFT code calculated the response to a field and the vibrations at Γ by perturbation theory in revPBE+D3, for the relaxed crystal."], "by_quantity": ["birefringence: revPBE+D3, of the electrons alone, at long wavelengths; in size", "refractive index: revPBE+D3, of the electrons alone, at long wavelengths"], "in_general": "Perturbation theory gives the electronic permittivity and, except in most magnets, the Born charges. Where it can't take the ground state's functional, another stands in. Harmonic vibrations give the ions' part. Against measurements, r²SCAN's electronic permittivity was typically 5% off (HSE06's 2%), at worst 31% high or 66% low, and the top frequency 3%. Across 120 crystals, r²SCAN's static permittivity was typically 4% off below 20, and 21% above. Our DFT code gives the electrons' response and force constants. A repeat uses VASP. Our own scripts take slopes where runs give only forces or Berry phases, impose symmetry and sum rules, find the modes, and apply Gonze and Lee's formulas."}, "notes": ["Our DFT code calculated the response to a field and the vibrations at Γ by perturbation theory in revPBE+D3, for the relaxed crystal."], "structure": {"cell": {"a": 5.36, "b": 7.275, "c": 7.617, "alpha": 102.5, "beta": 92.13, "gamma": 94.02}, "sites": [["Ba", "2i", 0.2084, 0.274, 0.43], ["Zn", "2i", 0.206, 0.114, 0.895], ["P", "2i", 0.293, 0.7698, 0.2884], ["P", "2i", 0.2929, 0.6821, 0.9013], ["O", "2i", 0.0613, 0.8875, 0.3], ["O", "2i", 0.1063, 0.8393, 0.9045], ["O", "2i", 0.2186, 0.5084, 0.7577], ["O", "2i", 0.269, 0.6213, 0.0942], ["O", "2i", 0.2921, 0.6532, 0.4324], ["O", "2i", 0.4352, 0.2334, 0.1041], ["O", "2i", 0.4635, 0.1019, 0.701]], "relaxed_in": "revPBE+D3", "starting_structure": "a measured one from the Crystallography Open Database"}, "values": {"electronic_permittivity": 3.01, "static_permittivity": 9.8, "refractive_index": 1.736, "birefringence": 0.048, "lowest_optical_vibration_at_Γ_in_cm⁻¹": 53, "highest_vibration_at_Γ_without_the_longitudinal_shift_in_cm⁻¹": 1179, "highest_vibration_at_Γ_with_the_longitudinal_shift_in_cm⁻¹": 1221}, "notes_on_the_results": {"notes": ["Electronic permittivity ε∞, with the ions held: principal values of 2.92, 3.04 and 3.09, with a mean of 3.01. Well below the gap and above the vibrations, the mean gives a refractive index of 1.736, and the birefringence is 0.048.", "Born charges in e, as means over directions, with their range over an element's sites: Ba +2.86, Zn +2.30, P +3.36 to +3.41, O −1.80 to −1.62.", "Static permittivity, with the ions free and the cell held: principal values of 7.55, 9.68 and 12.1, with a mean of 9.76. Of the 6.75 that the ions add to the mean, 1.18 comes from the vibration at 66 cm⁻¹ (kinetic energy 49% Ba, 24% O and 19% Zn), 0.82 from that at 143 cm⁻¹ (44% O, 30% Ba and 19% Zn) and 0.78 from that at 117 cm⁻¹ (61% O, 22% Zn and 13% P). The polar vibrations' mean frequency, weighted by what each adds and taken over inverse squares, is 113 cm⁻¹.", "Optical vibrations at Γ, without the longitudinal shift, run from 53 to 1179 cm⁻¹, and number 63. The lowest one's kinetic energy is 44% Ba, 24% Zn and 23% O, and the highest one's 57% O and 43% P. With the field that a long polar wave brings, the highest frequency in any direction is 1221 cm⁻¹."]}, "run_times": {"this_calculation": ["Our DFT code, revPBE+D3 DFPT Γ-point phonons, permittivity and Born charges with their ground state (22 atoms, 36 k-points, further k-points of its own for the field's response): 51 s on 16 vCPUs (Intel Xeon)."]}}